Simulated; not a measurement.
{"formula": "Pd3Pt4Ge", "space_group": "I4/mmm", "property": "orbital make-up of the electronic states", "method": {"name": "r²SCAN, with Löwdin's projections of the states", "program": "our DFT code", "known_error": "In our tests on 61 crystals, our DFT code and VASP agreed within 0.05 eV on a centre and 1 point on a share nine times in ten, but another choice of orbitals often changes a share by 10 to 60% of itself, and typically moves a centre by 0.1 eV, or by 0.3 for an early metal's d and 0.7 for a metal's p."}, "notes": ["Our DFT code projects the states on free atoms' orbitals, made orthogonal by Löwdin's method, and our own script averages over energy, so counts and shares are approximate.", "A shell's centre is the mean energy of the middle 80% of its filled states, over all its element's atoms, and its marks are the means around their 10% and 90% points. Its count includes its share of the bonds, so a formally empty shell has one too.", "Energies are from the Fermi level, and states are counted down to −12 eV, or −17 for Ge 4s and Ge 4p. A shell may have gaps between its marks, so its centre is a mean and needn't be a level. Weight in a distant band can pull a mark far out, and the centre too.", "Densities of states are of both spins, and are converged to about 5%, except beside narrow peaks and in dips. Those at the Fermi level are averaged over about 0.1 eV, so beside a steep edge they take in its tail.", "The rest of the states lies in shells that aren't named, such as most elements' outer s, or in no orbital, as between the atoms. Most metals' empty p shells aren't projected on, so their neighbours' counts and shares take in part of that weight.", "These states are calculated without spin–orbit coupling, which would split Pt 5d."], "values": {"filled_shells": {"Pd 4d": {"electrons_per_atom": 9.2, "centre_eV": -2.85, "lower_mark_eV": -5.4, "upper_mark_eV": -0.7}, "Pt 5d": {"electrons_per_atom": 9.0, "centre_eV": -3.26, "lower_mark_eV": -5.6, "upper_mark_eV": -0.8}, "Ge 4s": {"electrons_per_atom": 1.5, "centre_eV": -9.29, "lower_mark_eV": -11.2, "upper_mark_eV": -1.7}, "Ge 4p": {"electrons_per_atom": 2.6, "centre_eV": -5.24, "lower_mark_eV": -7.2, "upper_mark_eV": -1.8}}, "states_at_the_fermi_level_per_eV_per_atom": 1.14, "mean_states_per_eV_per_atom_in_ranges_from_the_fermi_level": {"−1.5 to 0 eV": 1.26, "−0.3 to 0 eV": 1.09, "0 to 0.3 eV": 0.77, "0 to 1.5 eV": 0.46}, "shares_at_the_fermi_level_percent": {"Pt 5d": 51, "Pd 4d": 42, "Ge 4s": 1, "Ge 4p": 1, "the rest": 4}, "states_at_the_fermi_level_per_eV_per_atom_of_its_element": {"Pd 4d": 1.28, "Pt 5d": 1.17, "Ge 4s": 0.13, "Ge 4p": 0.13}}, "structure": {"cell": {"a": 3.958, "c": 15.328}, "sites": [["Pd", "2a", 0, 0, 0], ["Pd", "4e", 0, 0, 0.248], ["Pt", "8g", 0, 0.5, 0.121], ["Ge", "2b", 0, 0, 0.5]], "relaxed_in": "r²SCAN", "starting_structure": "a calculated one from the Alexandria database"}, "ground_state": {"method": "r²SCAN", "program": "our DFT code", "energy_above_hull_meV_per_atom": 61, "magnetic_order": "none"}, "notes_on_the_results": {"notes": ["Within 1.5 eV of the Fermi level the density of states, per eV and atom and averaged over about 0.1 eV, is highest (1.64) at the lower end of that range. Within 1.5 eV of the Fermi level it is lowest (0.26) at +0.35 eV."]}, "run_times": {"this_property": ["Our DFT code, r²SCAN single point with density of states (8 atoms, 9×9×9 k-mesh, 17×17×17 k-mesh for the density of states): 19 s on 16 vCPUs (AMD EPYC)."]}}